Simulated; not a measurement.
{"fragment": "BH2", "formula": "BH2", "covered_by": "B*, 4 in the cell, or 3.7 a nm²", "face": "Ir(211)", "about": "Part of a network of reactions for the thermal atomic layer deposition of Ir on itself. The slab was cut from the crystal at rev-vdW-DF2's lattice (a = 3.859 Å), and is 8.5 Å thick, with its lowest 50% of atoms held. It has (111) terraces three atoms wide, between (100) steps. In rev-vdW-DF2's tests of this slab with Cl, CO and an adatom, a finer k-mesh than the energies' moved an energy of adsorption by up to 0.008 eV (0.4%), a wider cell (where the site was the same) by 0.009 eV (0.5%), and more held layers by 0.02 eV (1.2%), where the percentages are of those energies' mean size.", "method": "Plane-wave PAW DFT in our DFT code. rev-vdW-DF2 made the structures and vibrations, from starts that learned potentials proposed, and r²SCAN+rVV10, optB88-vdW and RPBE are single points on those structures. optB88-vdW is close kin to rev-vdW-DF2, so their agreement shows little. RPBE has no dispersion, so it binds large fragments too weakly, to the slab and to each other. A star marks what is adsorbed. Energies are electronic, with no zero-point energy unless they say so. PET-MAD ran with D3 dispersion. The slab is Ir72, with its lowest 36 atoms held, in a cell of 1.09 nm² by 25 Å, with a dipole correction. Its k-mesh is 2×2 shifted for structures and 3×3 shifted for energies, which are extrapolated from a Gaussian smearing of 0.2 eV. Each energy had a search for lower electronic states. rev-vdW-DF2's also tested for a magnet, and the other methods have spin only where it found one. In a bond or a structure the slab's atoms are marked (s) and the layer's (l), and z is from the slab's highest atom under the layer alone. Atoms count as bonded within 1.22 times the sum of their covalent radii plus 0.1 Å, and hollows of different stacking aren't told apart. Wavenumbers are with the slab held still, so by the reduced mass the stretch of a bond to one of its atoms is too low, by up to about half where that atom is much the lighter. The layer is held still too, so the stretch of a heavy atom's bond to one of its light atoms can be several times too low. The layer serves as the surface. Its atoms stay near their places in the lowest arrangement found in which all touch the slab, and none of the slab's moves by over about 1.8 Å. Each energy is taken against that layer alone. Whatever the equation names is added to the whole layer. Whether such a layer would form, or last at a process's temperature, isn't tested here.", "the_layer_alone_in_rev-vdW-DF2": {"copies_by_their_bonds": {"B to 4 Ir": 4}}, "known_errors": ["Against 9 binding energies of H, O and small molecules on Ru, Rh and Ir, derived from measurements, the mean absolute error was 0.33 eV (29% of the mean size) in rev-vdW-DF2, 0.49 (43%) in r²SCAN+rVV10, 0.33 (29%) in optB88-vdW and 0.29 (25%) in RPBE. In rev-vdW-DF2, all of them were too strong. RPBE's error is mostly that of NH₃ and two alkanes, which it binds too weakly or not at all. In rev-vdW-DF2, 7 differences between them of over 0.2 eV (0.61 on average) were 25% off, and 100% had the right sign. So rev-vdW-DF2 missed our pass mark (0.2 eV and 25%, with differences under 50% off and 85% right in sign). Trends between faces are barely tested. No measured case had a halogen, a precursor or a large ligand, or was on Mo or a compound.", "That check is of clean faces. Among spectators only two values were checked, water's binding among O on Ru and CO's barrier to burning among O on Rh (with 0.44 of a layer, against the measured 0.5), and the mean absolute error was 0.18 eV (20% of the mean size) in rev-vdW-DF2, 0.33 (37%) in r²SCAN+rVV10, 0.18 (21%) in optB88-vdW and 0.27 (30%) in RPBE. These are too few for a pass.", "A lower arrangement may exist. A fragment that is no step's reactant has seldom had such a start.", "Of 161 random states and tops on covered faces, a search twice as long from another seed found one lower by over 0.1 eV for 29 (18%), by 1.12 eV at most, and only a higher one for 25. It found one for 1 of the 2 that had none.", "In 14 random cases with no spin in the narrower cells, VASP's r²SCAN+rVV10 gave the saddles' heights over their two ends within 0.008 eV of this program's on average (1.0% of their mean size), and 0.04 eV at worst."], "search": "The learned potential PET-MAD relaxed 32 starts, and then 16 changes to the lowest. Another learned potential relaxed the lowest again, with more starts. DFT relaxed 6 of the proposed structures.", "reaction": "BH3(g) → BH2* + 0.5 H2(g)", "its_energy_eV": {"covered": {"rev-vdW-DF2": -2.13, "r²SCAN+rVV10": -2.23, "optB88-vdW": -2.0, "RPBE": -1.8, "range": "0.43 eV, 21% of their mean size (0.23 eV without RPBE)", "signs": "agree"}, "clean": {"rev-vdW-DF2": -2.45, "r²SCAN+rVV10": -2.79, "optB88-vdW": -2.23, "RPBE": -2.01}}, "rise_from_the_clean_face_eV": {"rev-vdW-DF2": 0.32, "r²SCAN+rVV10": 0.56, "optB88-vdW": 0.22, "RPBE": 0.21, "range": "0.35 eV, 107% of their mean size (0.34 eV without RPBE)", "signs": "agree"}, "in_rev-vdW-DF2": {"bonded": "B to 1 B and 2 Ir; H to 1 B", "bonded_on_the_clean_face": "B to 3 Ir; H to 1 Ir (×2)", "bonds_to_the_slab_Å": {"B1–B(l)": [1.72], "B1–Ir(s)": [2.15, 2.17], "H2–B(l)": [1.29]}, "own_bonds_Å": {"B1–H2": 1.45, "B1–H3": 1.19}, "bader_charge_e": -0.25, "bader_charges_e": {"B1": 0.91, "H2": -0.63, "H3": -0.53}, "work_function_eV": {"the_layer_alone": 5.62, "with_it": 5.5}, "structure_Å": "B1 0.00 0.00 1.51; H2 0.89 1.13 1.38; H3 -0.03 -0.10 2.70; Ir(s) 0.49 -1.43 -0.01; Ir(s) -1.58 0.29 0.05; B(l) 0.67 0.80 0.15"}, "doubts": ["Some of these results are doubtful; see the notes after them."], "notes_on_the_results": {"doubts": ["In rev-vdW-DF2 2 of 6 starts of BH2* didn't stay as they were. The lowest of those became BH* + H*, 0.37 eV below the given state, which may be short-lived.", "In rev-vdW-DF2 1 of 3 starts of BH2* on the clean face didn't stay as they were. The lowest of those became BH* + H*, 0.32 eV below the given state, which may be short-lived."]}, "run_times": ["a search for a fragment's layers with the learned potential PET-MAD (98 atoms): 4,020 s on 16 vCPUs (AMD EPYC).", "anneals by molecular dynamics, and relaxations with a learned potential, and not DFT (76 atoms): 84 s on one shared H100.", "relaxations with a learned potential, and not DFT, 2 runs (76 to 79 atoms): 1 to 7 s each on one shared H100.", "rev-vdW-DF2 relaxation of a slab in our DFT code, 11 runs (76 to 79 atoms): 68 to 270 s each on 16 vCPUs (AMD EPYC, Intel Xeon).", "rev-vdW-DF2 single point on a slab in our DFT code, with a search for lower electronic states, 4 runs (76 to 79 atoms): 69 to 1,048 s each on 16 vCPUs (AMD EPYC, Intel Xeon).", "a search for a fragment's poses with the learned potential PET-MAD (79 atoms): 166 s on 16 vCPUs (AMD EPYC).", "r²SCAN+rVV10 single point on a slab in our DFT code, with a search for lower electronic states, 2 runs (76 to 79 atoms): 277 to 467 s each on 16 vCPUs (AMD EPYC, Intel Xeon).", "optB88-vdW single point on a slab in our DFT code, with a search for lower electronic states, 2 runs (76 to 79 atoms): 52 to 94 s each on 16 vCPUs (AMD EPYC).", "RPBE single point on a slab in our DFT code, with a search for lower electronic states, 2 runs (76 to 79 atoms): 72 to 86 s each on 16 vCPUs (AMD EPYC, Intel Xeon).", "rev-vdW-DF2 force constants of an adsorbate by finite differences in our DFT code (79 atoms): 296 s on 16 vCPUs (AMD EPYC)."]}